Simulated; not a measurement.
{"reaction": "Ir(thd)(chd) + H2 → IrH(chd) + Hthd", "what": "Exchange of thd in (1,3-cyclohexadiene)(2,2,6,6-tetramethyl-3,5-heptanedionato)iridium with H2, in the gas", "ligands": {"thd": "2,2,6,6-tetramethyl-3,5-heptanedionato", "chd": "1,3-cyclohexadiene"}, "about": "Each species is calculated as one uncharged molecule in vacuum, in its lowest form found, whatever its form in a real solid, liquid or vapour. Molecules are chosen to fill series, and some have never been made.", "series": ["Exchange of X in Ir(chd)X with H2, in the gas"], "method": {"program": "The DFT code, in Gaussian basis sets, with all electrons and scalar relativity (X2C).", "structures": "Shapes, conformers and spins were searched with the learned potential OrbMol-v2. The lowest few of each spin were then relaxed in PBE0-D3(BJ), which also gave the harmonic vibrations. That used x2c-TZVPPall on C and H, and the energies' basis on other atoms.", "energies": "Single points on those structures, each with a search for lower electronic states, in x2c-TZVPPall (quadruple zeta from K on) with added diffuse functions, and with no counterpoise correction. Open shells are unrestricted, and so is a singlet where that lowers it. Each species has the spin that is lowest in ωB97M-V, which is the main method. ωB97M(2) is a double hybrid. Its second-order term can fail badly for a partly filled d shell, above all in the first row.", "thermal_terms": "An ideal gas at 1 bar, of rigid rotors with PBE0-D3(BJ)'s unscaled harmonic vibrations. The entropy of modes under about 100 cm⁻¹ is damped by Grimme's formula. Only one conformer counts, so entropies and free energies of floppy molecules are rough. All the methods share these terms, and the spin–orbit shift.", "charges_and_bond_orders": "Intrinsic charges and spin populations come from the DFT code's own form of intrinsic atomic orbitals, and bond orders are Wiberg–Mayer indices in similar orbitals.", "spin_orbit_coupling": "Its shift is that of self-consistent two-component PBE0, in a triple-zeta basis with spin–orbit core potentials on heavy atoms. A light degenerate radical has its first-order lowering instead, and a free F, Cl or Br atom has its hydride's shift plus that lowering (an atom's from the DFT code's built-in PBE atom)."}, "check_against_measurements": "This reaction counts as unchecked, as the check had too few cases like it. On 30 measured exchange enthalpies (nearly all the mean, per ligand, of replacing all of a centre's halides, methyls or hydrides with HF or water), ωB97M-V is off by a mean of 5 kJ/mol (11%), and passes the marks that were set beforehand.", "check_of_the_search": "Of 139 random reactions that were searched again, with 2.5 times the effort and other random starts, 0 of 263 species and 2 of 32 saddles came out over 4 kJ/mol lower. The largest fall in a barrier was 41 kJ/mol (13%). The reaction enthalpies moved by a mean of 0.1 kJ/mol (0.04%). That leaves out 1 whose repeat hadn't ended.", "products_less_reactants": {"enthalpy_at_298_K_kJ_per_mol": {"ωB97M-V": 158.1, "PBE0-D3(BJ)": 148.4, "r²SCAN-D4": 161.3, "ωB97M(2)": 174.5}, "agreement": "The 4 values agree on its sign. They span 26 kJ/mol, or 16% of ωB97M-V's.", "its_parts_kJ_per_mol": {"ωB97M-V electronic energy": 152.9, "spin–orbit shift": -3.2, "PBE0-D3(BJ) zero-point energy": 15.5, "heating to 298 K": -7.1}, "PBE0-D3(BJ)_entropy_at_298_K_J_per_mol_K": 83, "ωB97M-V_Gibbs_energy_at_1_bar_kJ_per_mol": {"298 K": 133, "500 K": 115, "700 K": 97}, "D3(BJ)_dispersion's_part_of_PBE0's_value_kJ_per_mol": 17.1}, "barrier": {"path": "One step, in the reactant's spin, in which one molecule of the co-reactant binds to the centre, and passes a hydrogen to the leaving ligand's donor atom. No other mechanism was searched, and one may be faster. Oxidative addition followed by reductive elimination, a common path on a centre with d electrons to spare, wasn't searched.", "search": "It's the lowest found in 40 tries with the learned potential OrbMol-v2, refined in PBE0-D3(BJ). Only the potential's own saddle, which lies close by, was followed downhill to both sides.", "check_against_measurements": "This kind of step is unchecked, as the check had no such case. A check on 9 measured activation energies (of β-hydride elimination from alkyls of B, Al and Ga, and of the decay of SiH4, Si2H6 and GeH4) missed its marks, as only 5 gave a saddle in PBE0. With ωB97M-V added for such saddles, 9 of the same cases give one, and ωB97M-V is off by a mean of 10 kJ/mol (6.3%), and most on Si2H6, whose saddle lies under its products. Its changes between like molecules are 83% off, and too few are clear for a verdict.", "notes": ["In enthalpy the saddle lies below the separate products, so parting those takes more than this barrier."], "from_the_separate_reactants_to_the_saddle_without_tunnelling": {"enthalpy_at_298_K_kJ_per_mol": {"ωB97M-V": 107.8, "PBE0-D3(BJ)": 91.8, "r²SCAN-D4": 96.4, "ωB97M(2)": 113.0}, "agreement": "The 4 values agree on its sign. They span 21 kJ/mol, or 20% of ωB97M-V's.", "its_parts_kJ_per_mol": {"ωB97M-V electronic energy": 104.8, "spin–orbit shift": 0.0, "PBE0-D3(BJ) zero-point energy": 9.2, "heating to 298 K": -6.2}, "PBE0-D3(BJ)_entropy_at_298_K_J_per_mol_K": -100, "ωB97M-V_Gibbs_energy_at_1_bar_kJ_per_mol": {"298 K": 138, "500 K": 160, "700 K": 184}, "D3(BJ)_dispersion's_part_of_PBE0's_value_kJ_per_mol": -5.9}, "saddle_in_PBE0-D3(BJ)": {"imaginary_wavenumber_cm⁻¹": 557, "breaking": [{"bond": "H–H", "length_Å": 0.964, "order": 0.47}, {"bond": "Ir–O", "length_Å": 3.022, "order": 0.04}], "forming": [{"bond": "O–H", "length_Å": 1.409, "order": 0.24}, {"bond": "Ir–H", "length_Å": 1.696, "order": 0.32}], "moving_hydrogen's_intrinsic_charge_e": 0.17, "centre's_intrinsic_charge_e": 0.59, "atoms_Å": "Ir 0.000 0.000 0.000; C -3.223 2.994 3.167; C -3.789 1.570 3.135; C -3.566 0.902 4.493; C -5.284 1.637 2.849; C -2.971 0.801 2.089; O -1.750 0.708 2.360; C -3.621 0.277 0.950; C -3.103 -0.149 -0.267; C -4.043 -0.684 -1.354; C -5.506 -0.752 -0.938; C -3.564 -2.095 -1.710; C -3.912 0.224 -2.580; O -1.894 -0.095 -0.664; H -2.157 2.978 3.388; H -3.734 3.578 3.936; H -3.370 3.495 2.207; H -4.075 1.470 5.275; H -3.965 -0.115 4.500; H -2.504 0.854 4.729; H -5.495 2.128 1.897; H -5.742 0.646 2.837; H -5.773 2.215 3.635; H -4.694 0.290 0.998; H -5.650 -1.386 -0.061; H -6.090 -1.181 -1.756; H -5.918 0.236 -0.725; H -4.178 -2.501 -2.517; H -3.645 -2.764 -0.851; H -2.524 -2.081 -2.036; H -4.251 1.237 -2.353; H -4.525 -0.164 -3.397; H -2.877 0.275 -2.914; C 1.142 2.523 -1.059; C 1.516 2.468 0.429; C 1.526 1.046 0.933; C 2.080 -0.014 0.153; C 1.704 0.046 -1.228; C 0.893 1.138 -1.612; H 0.242 3.123 -1.202; H 1.932 3.010 -1.640; H 2.497 2.921 0.609; H 0.799 3.037 1.024; H 1.601 0.939 2.011; H 2.610 -0.863 0.562; H 1.889 -0.800 -1.880; H 0.451 1.092 -2.602; H -0.432 -0.939 1.345; H -0.915 -0.149 1.615"}}, "rates": {"method": "Transition-state theory for this one path, with no tunnelling or recrossing, for a free precursor molecule in 100 Pa of the co-reactant. It's capped where the step or its reverse would outrun the collisions of hard spheres 5 Å across. Oxidative addition followed by reductive elimination, a common path on a centre with d electrons to spare, wasn't searched. It's the forward rate alone, in the high-pressure limit, so a small molecule at a reactor's pressure can be far slower, and a surface far faster. The rates aren't checked against measurements, and an error of 10 kJ/mol changes one 8-fold at 300 °C. The methods share their entropies, whose error can be tenfold too, and isn't in the spread.", "200 °C": {"log10_of_the_rate_per_s": {"ωB97M-V": -7.3, "PBE0-D3(BJ)": -5.6, "r²SCAN-D4": -6.7, "ωB97M(2)": -8.2}, "spread_across_methods_in_powers_of_ten": 2.6, "in_ωB97M-V": {"set_by": "the saddle", "ΔH_kJ_per_mol": 105, "log10_of_the_prefactor_of_exp(−ΔH/RT)_per_s": 4.3}}, "300 °C": {"log10_of_the_rate_per_s": {"ωB97M-V": -5.3, "PBE0-D3(BJ)": -3.8, "r²SCAN-D4": -4.3, "ωB97M(2)": -5.8}, "spread_across_methods_in_powers_of_ten": 1.9, "in_ωB97M-V": {"set_by": "the saddle", "ΔH_kJ_per_mol": 104, "log10_of_the_prefactor_of_exp(−ΔH/RT)_per_s": 4.2}}, "400 °C": {"log10_of_the_rate_per_s": {"ωB97M-V": -3.9, "PBE0-D3(BJ)": -2.6, "r²SCAN-D4": -3.0, "ωB97M(2)": -4.3}, "spread_across_methods_in_powers_of_ten": 1.6, "in_ωB97M-V": {"set_by": "the saddle", "ΔH_kJ_per_mol": 104, "log10_of_the_prefactor_of_exp(−ΔH/RT)_per_s": 4.2}}}, "species": [{"species": "Ir(thd)(chd)", "name": "(1,3-cyclohexadiene)(2,2,6,6-tetramethyl-3,5-heptanedionato)iridium", "formula": "C17H27IrO2", "spin": "singlet", "spins_tried": ["singlet", "triplet"], "starts_relaxed": {"by the learned potential": 54, "by DFT, until clearly higher": 4}, "in_PBE0-D3(BJ)": {"bonds_to_the_centre": [{"ligand": "thd", "count": 1, "binds": "by 2 of its 2 possible donor atoms", "distances_Å": {"Ir–O": [2.022, 2.023]}, "sum_of_those_bonds'_orders": 0.78, "ligand's_intrinsic_charge_e": -0.48}, {"ligand": "chd", "count": 1, "binds": "by 4 of its 4 possible donor atoms", "distances_Å": {"Ir–C": [2.069, 2.07, 2.102, 2.103]}, "sum_of_those_bonds'_orders": 2.2, "ligand's_intrinsic_charge_e": -0.22}], "angles_degrees": {"O–Ir–O": [88], "O–Ir–chd": [136]}, "centre's_charge_e": {"intrinsic": 0.7, "Bader": 0.77}, "dipole_moment_D": 1.37, "highest_filled_level_eV": -5.8, "orbital_gap_eV": 4.65, "zero_point_energy_kJ_per_mol": 1072.8, "entropy_at_298_K_J_per_mol_K": 632, "strongest_harmonic_infrared_bands_[cm⁻¹,km/mol]": [[1456, 111], [1577, 505], [1612, 420], [3041, 190], [3123, 204]], "atoms_Å": "Ir 0.000 0.000 0.000; C -2.855 2.320 2.955; C -3.202 0.837 2.794; C -2.580 0.039 3.943; C -4.715 0.669 2.827; C -2.561 0.348 1.498; O -1.301 0.508 1.463; C -3.326 -0.206 0.473; C -2.821 -0.629 -0.756; C -3.737 -1.165 -1.852; C -5.207 -1.201 -1.454; C -3.271 -2.584 -2.190; C -3.568 -0.265 -3.079; O -1.594 -0.602 -1.088; H -1.776 2.466 2.943; H -3.249 2.691 3.903; H -3.291 2.914 2.149; H -2.973 0.396 4.898; H -2.816 -1.024 3.855; H -1.496 0.151 3.947; H -5.204 1.237 2.033; H -5.011 -0.378 2.738; H -5.096 1.039 3.781; H -4.387 -0.278 0.626; H -5.379 -1.844 -0.589; H -5.793 -1.600 -2.284; H -5.591 -0.204 -1.228; H -3.869 -2.984 -3.012; H -3.386 -3.249 -1.332; H -2.223 -2.585 -2.487; H -3.898 0.754 -2.866; H -4.168 -0.651 -3.906; H -2.524 -0.230 -3.390; C 1.868 1.511 -1.725; C 2.022 2.131 -0.330; C 1.594 1.154 0.740; C 1.946 -0.218 0.671; C 1.798 -0.800 -0.641; C 1.327 0.104 -1.628; H 1.184 2.106 -2.332; H 2.825 1.499 -2.260; H 3.056 2.444 -0.148; H 1.410 3.031 -0.245; H 1.477 1.571 1.736; H 2.148 -0.833 1.538; H 1.884 -1.868 -0.793; H 0.993 -0.338 -2.563"}}, {"species": "H2", "name": "hydrogen", "formula": "H2", "smiles": "[H][H]", "spin": "singlet"}, {"species": "IrH(chd)", "name": "(1,3-cyclohexadiene)hydridoiridium", "formula": "C6H9Ir", "spin": "singlet", "spins_tried": ["singlet", "triplet"], "starts_relaxed": {"by the learned potential": 46, "by DFT, until clearly higher": 5}, "in_PBE0-D3(BJ)": {"bonds_to_the_centre": [{"ligand": "H", "count": 1, "distances_Å": {"Ir–H": 1.642}, "bond_order": 0.72, "relaxed_force_constant_N_per_m": 238, "ligand's_intrinsic_charge_e": -0.32}, {"ligand": "chd", "count": 1, "binds": "by 4 of its 4 possible donor atoms", "distances_Å": {"Ir–C": [2.035, 2.035, 2.161, 2.162]}, "sum_of_those_bonds'_orders": 2.39, "ligand's_intrinsic_charge_e": -0.08}], "angles_degrees": {"H–Ir–chd": [149]}, "centre's_charge_e": {"intrinsic": 0.4, "Bader": 0.36}, "dipole_moment_D": 2.41, "highest_filled_level_eV": -6.13, "orbital_gap_eV": 4.35, "zero_point_energy_kJ_per_mol": 346.0, "entropy_at_298_K_J_per_mol_K": 347, "strongest_harmonic_infrared_bands_[cm⁻¹,km/mol]": [[317, 31], [543, 72], [870, 42], [2072, 233], [3042, 56]], "atoms_Å": "Ir 0.000 0.000 0.000; H -1.066 -0.599 -1.096; C 2.609 -0.912 -0.908; C 2.438 0.489 -1.509; C 1.435 1.269 -0.688; C 1.570 1.278 0.759; C 1.723 0.003 1.304; C 1.716 -1.051 0.305; H 2.330 -1.676 -1.636; H 3.649 -1.109 -0.624; H 3.388 1.035 -1.546; H 2.071 0.422 -2.534; H 1.091 2.196 -1.139; H 1.387 2.148 1.377; H 1.667 -0.176 2.371; H 1.606 -2.065 0.683"}}, {"species": "Hthd", "name": "2,2,6,6-tetramethyl-3,5-heptanedione (enol)", "formula": "C11H20O2", "smiles": "CC(C)(C)C(=O)/C=C(\\O)C(C)(C)C", "spin": "singlet"}], "run_times": ["search over shapes, conformers and spins, with the learned potential OrbMol-v2, 4 runs (2 to 47 atoms): 10 to 912 s each on 4 vCPUs (AMD EPYC).", "PBE0-D3(BJ) relaxations and vibrations, in the DFT code (47 atoms): 1,302 s on 32 vCPUs (AMD EPYC).", "single points in four functionals, with PBE0's charges and bond orders, in the DFT code, 2 runs (47 to 49 atoms): 522 to 646 s each on 32 vCPUs (AMD EPYC).", "PBE0-D3(BJ) relaxations and vibrations, in the DFT code (2 atoms): 3 s on 4 vCPUs (AMD EPYC).", "single points in four functionals, with PBE0's charges and bond orders, in the DFT code (2 atoms): 10 s on 4 vCPUs (AMD EPYC).", "PBE0-D3(BJ) relaxations and vibrations, in the DFT code (16 atoms): 534 s on 8 vCPUs (AMD EPYC).", "single points in four functionals, with PBE0's charges and bond orders, in the DFT code (16 atoms): 381 s on 8 vCPUs (AMD EPYC).", "PBE0-D3(BJ) relaxations and vibrations, in the DFT code (33 atoms): 122 s on 16 vCPUs (AMD EPYC).", "single points in four functionals, with PBE0's charges and bond orders, in the DFT code (33 atoms): 116 s on 16 vCPUs (AMD EPYC).", "PBE0 single points without and with spin–orbit coupling, in the DFT code, 2 runs (47 to 49 atoms): 69 to 87 s each on 16 vCPUs (AMD EPYC, Intel Xeon).", "PBE0 single points without and with spin–orbit coupling, in the DFT code (2 atoms): 3 s on 4 vCPUs (AMD EPYC).", "PBE0 single points without and with spin–orbit coupling, in the DFT code, 2 runs (16 to 33 atoms): 14 to 37 s each on 8 vCPUs (AMD EPYC).", "search for the saddle point, with the learned potential OrbMol-v2 (49 atoms): 1,402 s on 4 vCPUs (Intel Xeon).", "PBE0-D3(BJ) saddle search and vibrations, in the DFT code (49 atoms): 1,185 s on 32 vCPUs (AMD EPYC)."]}